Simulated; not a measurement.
{"formula": "YZn6Ga6", "space_group": "Immm", "property": "optical response and colour of a metal", "method": {"name": "r²SCAN", "program": "dft", "known_error": "In our tests on 21 metals, its reflectance near 633 nm missed the measured one by 4 percentage points in the median, but by 19 to 28 in copper, TiN and AuAl₂, and in an earlier test by 38 in VN."}, "notes": ["The spectrum is that of independent particles, without local fields or spin–orbit coupling. The free electrons' damping isn't calculated, but taken as 0.1 eV. The transitions between bands are smeared by 0.1 eV, and their lifetimes, which would smooth peaks and dips, are left out.", "A reflectance is a flat surface's at normal incidence, and the colour is that of its mirror reflection in daylight. They and ε are means over polarisations. The film is free-standing and has that mean ε, and the sunlight is AM1.5G. The sphere is far smaller than the wavelength, and a value for a range is a mean over photon energy.", "The lowest plasmon is taken as the first energy at which ε₁ rises through zero with an ε₂ under 2, or under 5 if that zero is sharp. The strongest peak of energy loss can lie far higher. Over 8 eV ε₁ often grazes zero, so the plasmon can be many eV wide, and another zero could have counted. Its energy hasn't been tested against measurement."], "structure": {"cell": {"a": 5.615, "b": 8.673, "c": 8.883}, "sites": [["Y", "2a", 0, 0, 0], ["Zn", "4h", 0, 0.2643, 0.5], ["Zn", "8k", 0.25, 0.25, 0.25], ["Ga", "4g", 0, 0.3534, 0], ["Ga", "4i", 0, 0, 0.3484], ["Ga", "4j", 0.5, 0, 0.1811]], "relaxed_in": "r²SCAN", "starting_structure": "a calculated one from the Alexandria database"}, "values": {"unscreened_plasma_energy_of_free_electrons_eV": 5.73, "least_unscreened_plasma_energy_over_polarisations_eV": 5.4, "polarisation_of_plasmon_and_onset": "along a", "lowest_plasmon_eV": 13.43, "interband_onset_eV": null, "reflectance_percent": {"450 nm": 77, "550 nm": 76, "633 nm": 77, "650 nm": 77}, "permittivity_at_633_nm": {"ε1": -26, "ε2": 36}, "interband_ε2": {"0.5 eV": 184, "0.75 eV": 107, "1 eV": 86, "1.25 eV": 72, "1.5 eV": 51, "2 eV": 35, "3 eV": 16, "5 eV": 3.5}, "plasmonic_quality_−ε1/ε2_at_633_nm": 0.73, "colour_CIELAB": {"L*": 90, "a*": 1, "b*": 0, "C*": 1}, "sunlight_absorbed_by_an_opaque_piece_percent": 21, "daylight_through_a_10_nm_film_percent": 10, "width_of_hyperbolic_range_eV": 0.0, "absorption_of_a_small_sphere_in_water_um2_per_um3": {"400 to 700 nm": 6.5, "700 to 1350 nm": 1.9}, "mean_interband_ε2_from_800_to_2500_nm": 92}, "ground_state": {"method": "r²SCAN", "program": "dft", "energy_above_hull_meV_per_atom": 91, "magnetic_order": "none"}, "notes_on_the_results": {"notes": ["The free electrons' plasma energy is 5.73 eV (6.3 along a, 5.4 along b and 5.5 along c). The plasmon is given for light polarised along a, where the crystal conducts best. With the transitions between bands, the lowest plasmon lies at 13.43 eV, where that polarisation's ε₁ rises through zero and ε₂, with the free electrons' part, is 0.41.", "For light polarised along a, the ε₂ of the transitions between bands is already over 1 at 0.3 eV, the lowest energy that is looked at, so no onset is given. A clear window, in which it stays under 1 just above the plasmon, is looked for only where the plasmon lies under 5 eV.", "At 633 nm, depending on the polarisation, it reflects 80% along a, 75% along b and 76% along c, a contrast of 5 points.", "The absorption of a small sphere of it in water has no strong, clear peak between 0.5 and 5 eV, but rises to 51 μm² per μm³ by 5 eV. The sphere's plasmon needs ε₁ near −3.5 and a small ε₂."]}, "run_times": {"this_property": ["r²SCAN single point with independent-particle optics (13 atoms, 288 k-points, 144-point k-mesh for the optics, 153 bands, k·p interpolation between the k-points): 2.2 min on 4 vCPUs (Intel Xeon)."]}}